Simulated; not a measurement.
{"material": "amorphous Dy₀.₆In₀.₄O₁.₅ on 4H-SiC", "family": "amorphous insulators on GaN and silicon carbide", "design": {"channel": "4H-SiC", "host": "Dy", "guest": "In", "share": 0.4, "nitrogen": 0}, "what": "one cell of amorphous Dy₀.₆In₀.₄O₁.₅", "formula": "Dy25In17O63", "method": "Quenched from the melt with the learned potential PET-MAD, which also gave the vibrations, and relaxed with its cell in r²SCAN (our DFT code). The gap with vibrations is from one snapshot, so its difference from the gap at rest is noisy. A gap is at Γ. It passes over one filled level for every 20 anions, and up to as many empty ones that are spread over fewer than ten atoms. The optical permittivity is from r²SCAN in VASP.", "check_against_measurements": {"summary": "Barriers for holes were compared with 18 photoemission values from three groups, mostly of simple oxides on GaN. A change of insulator within one group's values was 0.63 eV off, against 1.03 eV for predicting no change, but among the metal oxides alone it was hardly better than predicting no change. Barriers for electrons failed the same check (1.6 eV off, no better than no change), and oxynitrides, the interface's own dipole and the other properties are unchecked.", "properties": {"barrier for holes": {"bar": "missed, with an error in a change of 0.63 eV, where 0.5 was allowed and predicting no change gives 1.03", "least_change_taken_as_resolved": "0.65 eV"}}, "failed": {"barrier for electrons": "an error in a change of 1.63 eV, against a bar of 0.50 and 1.60 for predicting no change"}}, "known_limit": "Against 12 measured cases on GaN and SiC, ten of this method's conduction edges were within about 0.8 eV, as often high as low. MgO's was about 3 eV too low, and that of an oxide of Al and Ti 1.5 eV too high. So a change in the barrier for electrons between insulators was no better than predicting none. Where our DFT code holds a lanthanide's 4f shell in the core, it uses pslibrary's PAW files with an added f projector. That projector was set by agreement with VASP, so a repeat in VASP isn't wholly independent.", "caveats": ["The learned potential treated Dy as Y. DFT has Dy with its 4f shell in the core, so the edges leave out any 4f levels.", "By our own rule, a cell is partly crystallised if its cations' strongest Bragg peak is over half a perfect crystal's. Glassy ones have 0.15 to 0.4 of it, and some lie between.", "The hybrid's gaps of these glasses can miss those of real films by about 2 eV either way. Silica's is 9.9 eV against a measured 8.9 (Afanas'ev and Stesmans, 2000), and MgO's barriers on GaN are 2.3 eV for holes and 0.1 for electrons, against a measured 1.2 and 2.8 (Supardan and colleagues, 2019)."], "quench_ps": 14.1, "partly_crystallised": false, "density_g_cm3": 7.604, "optical_permittivity_zz": 3.996, "gap_ev": {"r2scan": 2.621, "hse06": 3.594, "dielectric_dependent_pbe0": 4.328, "dielectric_dependent_pbe0_with_vibrations": 4.06}, "cations": {"Dy": {"anions_around": 6.44, "median_bond_angstrom": 2.308}, "In": {"anions_around": 5.294, "median_bond_angstrom": 2.155}}, "largest_force_left_ev_angstrom": 0.055, "structure_from_learned_potential": {"lattice_angstrom": [[11.563, 0.0, 0.0], [0.0, 11.563, 0.0], [0.0, 0.0, 11.563]], "sites_fractional": [["O", 0.6562, 0.2692, 0.7294], ["In", 0.5868, 0.3302, 0.1525], ["O", 0.8357, 0.8327, 0.5559], ["O", 0.2185, 0.7512, 0.0361], ["O", 0.7351, 0.4763, 0.8358], ["O", 0.8853, 0.3103, 0.6898], ["Dy", 0.1852, 0.4716, 0.4363], ["Dy", 0.5187, 0.9868, 0.5201], ["Dy", 0.9173, 0.5344, 0.3161], ["Dy", 0.6098, 0.6536, 0.1313], ["Dy", 0.7858, 0.117, 0.0765], ["Dy", 0.7127, 0.4351, 0.6527], ["Dy", 0.0005, 0.9575, 0.584], ["O", 0.9518, 0.435, 0.9215], ["O", 0.4263, 0.9043, 0.3614], ["O", 0.455, 0.3911, 0.8078], ["Dy", 0.8391, 0.6273, 0.8326], ["O", 0.0463, 0.6265, 0.4576], ["O", 0.7922, 0.6647, 0.3952], ["In", 0.8915, 0.653, 0.555], ["O", 0.8656, 0.0785, 0.2454], ["O", 0.7409, 0.5129, 0.2212], ["In", 0.8288, 0.479, 0.0615], ["Dy", 0.24, 0.9393, 0.0868], ["O", 0.1409, 0.1745, 0.1797], ["O", 0.6335, 0.1496, 0.2058], ["O", 0.717, 0.8181, 0.1866], ["O", 0.2708, 0.7829, 0.7841], ["O", 0.4968, 0.4903, 0.1051], ["In", 0.4557, 0.098, 0.9886], ["In", 0.6796, 0.7956, 0.6463], ["Dy", 0.0804, 0.4235, 0.7685], ["O", 0.3408, 0.0212, 0.5943], ["In", 0.1036, 0.7738, 0.3471], ["O", 0.9911, 0.6942, 0.9666], ["O", 0.1706, 0.9319, 0.2627], ["O", 0.854, 0.1628, 0.4838], ["O", 0.3839, 0.047, 0.1527], ["Dy", 0.2759, 0.9788, 0.773], ["O", 0.2249, 0.537, 0.7503], ["In", 0.2709, 0.9841, 0.4155], ["O", 0.9798, 0.9052, 0.391], ["In", 0.4713, 0.3035, 0.4533], ["Dy", 0.0759, 0.3265, 0.0532], ["O", 0.1238, 0.0867, 0.7133], ["In", 0.4837, 0.2421, 0.724], ["O", 0.431, 0.2666, 0.0671], ["Dy", 0.8031, 0.8503, 0.3598], ["O", 0.48, 0.7841, 0.1013], ["O", 0.5248, 0.7846, 0.5564], ["Dy", 0.2208, 0.1863, 0.5813], ["O", 0.5907, 0.3526, 0.3307], ["O", 0.3297, 0.3875, 0.3336], ["In", 0.1119, 0.62, 0.1098], ["O", 0.7388, 0.3175, 0.0545], ["O", 0.5965, 0.1692, 0.5107], ["O", 0.95, 0.2005, 0.9901], ["O", 0.5516, 0.4642, 0.5529], ["O", 0.6576, 0.9701, 0.3789], ["O", 0.7731, 0.1249, 0.8703], ["Dy", 0.3162, 0.215, 0.2257], ["O", 0.3054, 0.5913, 0.5354], ["O", 0.8647, 0.9446, 0.9904], ["O", 0.3688, 0.308, 0.6001], ["O", 0.0594, 0.8316, 0.7081], ["O", 0.3515, 0.156, 0.399], ["Dy", 0.6494, 0.5265, 0.3957], ["Dy", 0.5499, 0.9431, 0.2041], ["Dy", 0.754, 0.1317, 0.6494], ["In", 0.0352, 0.065, 0.2946], ["O", 0.8833, 0.0135, 0.7132], ["O", 0.2171, 0.8181, 0.4868], ["Dy", 0.9835, 0.0628, 0.863], ["In", 0.3642, 0.5318, 0.2243], ["O", 0.1178, 0.3508, 0.5853], ["Dy", 0.3948, 0.7275, 0.4334], ["O", 0.8176, 0.45, 0.4817], ["Dy", 0.4075, 0.5276, 0.6937], ["O", 0.7413, 0.6226, 0.6487], ["O", 0.431, 0.6004, 0.8776], ["O", 0.1867, 0.339, 0.9074], ["Dy", 0.7039, 0.9534, 0.8666], ["In", 0.7197, 0.1463, 0.3624], ["O", 0.9904, 0.4815, 0.1462], ["Dy", 0.3591, 0.4306, 0.9564], ["O", 0.1157, 0.0871, 0.4577], ["O", 0.6121, 0.0145, 0.0221], ["O", 0.0288, 0.3882, 0.3682], ["O", 0.2246, 0.6342, 0.2904], ["O", 0.9831, 0.7171, 0.214], ["O", 0.7682, 0.6433, 0.0191], ["In", 0.8687, 0.7873, 0.0785], ["O", 0.2332, 0.4807, 0.1007], ["O", 0.4009, 0.1234, 0.8204], ["O", 0.1319, 0.9647, 0.9318], ["Dy", 0.1653, 0.685, 0.6406], ["In", 0.9463, 0.3182, 0.5139], ["Dy", 0.8101, 0.3077, 0.8693], ["O", 0.5046, 0.6253, 0.3106], ["O", 0.7259, 0.7787, 0.8201], ["O", 0.6322, 0.9794, 0.6806], ["In", 0.111, 0.7897, 0.8792], ["O", 0.3705, 0.9349, 0.9402], ["O", 0.9896, 0.5915, 0.7002], ["In", 0.3861, 0.7537, 0.9417]]}, "structure_after_r2scan": {"lattice_angstrom": [[11.228, -0.026, -0.06], [-0.026, 11.725, 0.134], [-0.06, 0.134, 11.651]], "sites_fractional": [["O", 0.6499, 0.2696, 0.7363], ["In", 0.5916, 0.3282, 0.1564], ["O", 0.8367, 0.8247, 0.5562], ["O", 0.2255, 0.738, 0.0278], ["O", 0.7345, 0.475, 0.845], ["O", 0.8815, 0.3147, 0.6922], ["Dy", 0.1916, 0.469, 0.445], ["Dy", 0.5161, 0.9888, 0.5187], ["Dy", 0.9198, 0.5392, 0.3128], ["Dy", 0.6041, 0.6582, 0.1366], ["Dy", 0.7862, 0.1169, 0.075], ["Dy", 0.7069, 0.4359, 0.6615], ["Dy", 0.9919, 0.9573, 0.5836], ["O", 0.9575, 0.4351, 0.9228], ["O", 0.4267, 0.904, 0.3575], ["O", 0.451, 0.4062, 0.7955], ["Dy", 0.835, 0.6294, 0.8355], ["O", 0.0459, 0.6279, 0.4605], ["O", 0.7839, 0.6616, 0.3922], ["In", 0.8819, 0.6418, 0.5536], ["O", 0.863, 0.0874, 0.2459], ["O", 0.7399, 0.5086, 0.2213], ["In", 0.8232, 0.4794, 0.0582], ["Dy", 0.2558, 0.9175, 0.0861], ["O", 0.1369, 0.1889, 0.1869], ["O", 0.6288, 0.1466, 0.2045], ["O", 0.7141, 0.8198, 0.1873], ["O", 0.283, 0.7782, 0.78], ["O", 0.5004, 0.488, 0.1117], ["In", 0.4552, 0.1017, 0.9839], ["In", 0.6789, 0.799, 0.6505], ["Dy", 0.0849, 0.4282, 0.7695], ["O", 0.3337, 0.0186, 0.5914], ["In", 0.1005, 0.774, 0.3442], ["O", 0.9886, 0.6956, 0.964], ["O", 0.1696, 0.9332, 0.2548], ["O", 0.8556, 0.165, 0.4907], ["O", 0.3818, 0.0486, 0.1442], ["Dy", 0.2755, 0.9738, 0.7698], ["O", 0.2292, 0.5461, 0.7488], ["In", 0.2688, 0.983, 0.4123], ["O", 0.977, 0.905, 0.3878], ["In", 0.4738, 0.2952, 0.4527], ["Dy", 0.078, 0.3309, 0.0518], ["O", 0.1175, 0.0849, 0.7154], ["In", 0.4708, 0.2531, 0.7267], ["O", 0.4357, 0.2693, 0.0606], ["Dy", 0.7981, 0.8462, 0.3623], ["O", 0.4684, 0.791, 0.1089], ["O", 0.5201, 0.7854, 0.5589], ["Dy", 0.2096, 0.1805, 0.5826], ["O", 0.6067, 0.3385, 0.3355], ["O", 0.3328, 0.3831, 0.3361], ["In", 0.1128, 0.6166, 0.1087], ["O", 0.7432, 0.3136, 0.0559], ["O", 0.5997, 0.1644, 0.5141], ["O", 0.956, 0.1987, 0.9849], ["O", 0.5482, 0.458, 0.5505], ["O", 0.6588, 0.9725, 0.3798], ["O", 0.7757, 0.1249, 0.8663], ["Dy", 0.3202, 0.2133, 0.2212], ["O", 0.3079, 0.5962, 0.5362], ["O", 0.8649, 0.9457, 0.9926], ["O", 0.3617, 0.2944, 0.5897], ["O", 0.0731, 0.8408, 0.7056], ["O", 0.3639, 0.1457, 0.3883], ["Dy", 0.6468, 0.5176, 0.3945], ["Dy", 0.5514, 0.9502, 0.2055], ["Dy", 0.7492, 0.1356, 0.6546], ["In", 0.0366, 0.0665, 0.2898], ["O", 0.8753, 0.0047, 0.7175], ["O", 0.2184, 0.8158, 0.4794], ["Dy", 0.9852, 0.0582, 0.8647], ["In", 0.3613, 0.5266, 0.2257], ["O", 0.1168, 0.3519, 0.5907], ["Dy", 0.3966, 0.7287, 0.4285], ["O", 0.8176, 0.46, 0.493], ["Dy", 0.4163, 0.5561, 0.6997], ["O", 0.7303, 0.6231, 0.6571], ["O", 0.4492, 0.6035, 0.8866], ["O", 0.1937, 0.3457, 0.9072], ["Dy", 0.7018, 0.9552, 0.8657], ["In", 0.7199, 0.1485, 0.3629], ["O", 0.9889, 0.4821, 0.1454], ["Dy", 0.3683, 0.4337, 0.957], ["O", 0.1129, 0.0832, 0.4552], ["O", 0.6153, 0.0182, 0.0215], ["O", 0.0273, 0.3955, 0.3739], ["O", 0.2195, 0.6296, 0.2874], ["O", 0.9823, 0.7146, 0.2113], ["O", 0.7629, 0.645, 0.022], ["In", 0.8666, 0.7875, 0.0769], ["O", 0.235, 0.4773, 0.098], ["O", 0.3903, 0.1278, 0.8192], ["O", 0.1378, 0.9545, 0.9341], ["Dy", 0.1624, 0.6884, 0.6347], ["In", 0.9421, 0.3226, 0.5171], ["Dy", 0.8147, 0.3059, 0.8716], ["O", 0.5033, 0.6225, 0.3102], ["O", 0.7238, 0.7812, 0.824], ["O", 0.6268, 0.9788, 0.6813], ["In", 0.1161, 0.7842, 0.8752], ["O", 0.3834, 0.9332, 0.9312], ["O", 0.9875, 0.5966, 0.7032], ["In", 0.3977, 0.7556, 0.9366]]}, "run_times": ["r²SCAN and HSE06 on the channel's crystal in our DFT code (8 atoms): 8 s on 16 vCPUs (Intel Xeon).", "melt, quench and vibrations of the glass with PET-MAD, 6 runs (105 atoms): 1,919 to 2,367 s each on 4 vCPUs (AMD EPYC).", "r²SCAN relaxation of the glass in our DFT code, 6 runs (105 atoms): 134 to 602 s each on 16 vCPUs (AMD EPYC, Intel Xeon).", "levels of the glass in our DFT code, once with HSE06 and twice with dielectric-dependent PBE0, 6 runs (105 atoms): 254 to 641 s each on 16 vCPUs (AMD EPYC, Intel Xeon).", "melt and quench of the insulator on the channel with PET-MAD, 10 runs (280 atoms): 1,009 to 1,487 s each on 16 vCPUs (AMD EPYC).", "r²SCAN relaxation of the stack in our DFT code, 10 runs (376 atoms): 245 to 602 s each on 16 vCPUs (AMD EPYC, Intel Xeon)."]}